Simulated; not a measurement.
{"formula": "HfTaSe4", "space_group": "C2/m", "property": "one free layer's structure and bands, and the energy to peel it off the crystal", "method": {"name": "r²SCAN+rVV10", "program": "dft", "known_error": "In our tests its exfoliation energies lay within the wide scatter of measurements for three crystals and 35% under the one measurement for a fourth, and of gapless layers only graphene has been compared, whose work function it put 0.3 eV too low."}, "notes": ["The layer's values leave out spin–orbit coupling.", "The shortest contact between the crystal's layers is Se–Se.", "The layer was relaxed with about 14 Å of vacuum between its images, keeping its symmetry, and wasn't tested for distortions or unstable vibrations. Its cell is converged to about 0.3% by its stress, with any steps made between relaxations in fixed cells.", "The space group and the ground state are the bulk crystal's, as are the sizes of the errors in the later notes, though their warnings about the method hold for the layer too."], "caution": "Some of these results are doubtful; see the notes after them.", "structure": {"free_layer": {"layer_group_in_its_standard_setting": "p2/m11", "cell": {"a": 3.602, "b": 6.27, "gamma": 90.0}, "columns": ["element", "x", "y", "height_Å"], "atoms": [["Hf", 0.0, 0.0, 0.0], ["Ta", 0.5, 0.5, 0.0], ["Se", 0.5, 0.8256, -1.608], ["Se", 0.0, 0.3387, -1.593], ["Se", 0.0, 0.6613, 1.593], ["Se", 0.5, 0.1744, 1.608]], "relaxed_in": "r²SCAN+rVV10"}, "bulk_crystal": {"cell": {"a": 13.938, "b": 3.602, "c": 6.27, "beta": 116.44}, "sites": [["Hf", "2a", 0, 0, 0], ["Ta", "2d", 0, 0.5, 0.5], ["Se", "4i", 0.1279, 0, 0.7879], ["Se", "4i", 0.3712, 0, 0.6982]], "relaxed_in": "r²SCAN+rVV10", "starting_structure": "a calculated one, made by putting other elements into a structure from the Materials Project or the Crystallography Open Database and relaxing it with the learned potential PET-OMat"}}, "values": {"exfoliation_energy_meV_per_Å2": 21.4, "exfoliation_energy_meV_per_atom": 81, "exfoliation_energy_from_a_better_stacking_meV_per_Å2": 21.6, "layer_band_gap_eV": 0.0, "layer_states_at_fermi_level_per_eV_per_atom": 0.33, "layer_work_function_eV": 4.95, "layer_magnetic_order": "none", "layer_thickness_between_outermost_nuclei_Å": 3.22, "layer_strain_when_freed_percent": 0.0, "layer_spacing_in_the_crystal_Å": 6.24, "shortest_contact_between_layers_Å": 3.66}, "ground_state": {"method": "r²SCAN+rVV10", "program": "dft", "energy_above_hull_meV_per_atom": 44, "magnetic_order": "none"}, "notes_on_the_results": {"notes": ["By an estimate from runs of rigid layers, the crystal would gain 0.2 meV/Å² by sliding its layers to another stacking."]}, "run_times": {"this_property": ["r²SCAN+rVV10 single point, 11 runs (6 atoms): from 14 s (135 k-points, spin-polarised, cell with vacuum) to 32 s (1,485 k-points) on 16 vCPUs (AMD EPYC), summing to 4.5 min.", "r²SCAN+rVV10 single point, 2 runs (6 atoms, 135 k-points, cell with vacuum): 27 to 29 s each on 4 vCPUs (AMD EPYC).", "r²SCAN+rVV10 relaxation in a fixed cell, 3 runs (6 atoms, 135 k-points, cell with vacuum, 4 steps): 11 to 12 s each on 16 vCPUs (AMD EPYC), summing to 35 s.", "r²SCAN+rVV10 single point with band energies (6 atoms, 135 k-points, bands at 168 k-points, cell with vacuum): 16 s on 16 vCPUs (AMD EPYC).", "Together these used 89 vCPU-minutes."]}}